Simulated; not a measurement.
{"formula": "BaIrO3", "space_group": "C2/m", "property": "relaxed structure and formation energy", "method": {"name": "r²SCAN", "program": "Our DFT code, and our DFT code for spin–orbit coupling, in r²SCAN's locally collinear form", "known_error": "On oxides and halides in our tests, it missed measured formation enthalpies by 0.07 eV per atom and volumes by 1% on average. Its competing phases and elements may have used any of our builds. Put on one zero, their energies agreed within 0.13 meV per atom in nine of ten, but about one magnetic run in fifty ended in another state."}, "notes": ["The hull is built from a list of measured and predicted phases of these elements, in the same method. Most of those were relaxed by a learned potential and then loosely by DFT, which in a few left the potential's cell as it was.", "In our tests the cohesive energies of 22 transition metals missed by 0.4 eV per atom on average, and a compound carries its elements' errors in proportion.", "The states at the Fermi level are averaged over about 0.1 eV.", "A label such as Ba1 counts that element's sites, in the structure's order.", "The formation energy is relative to bcc Ba, fcc Ir and O₂ molecules.", "A real form can lie above another if it is made at high pressure or temperature. DFT can also misrank two forms, as r²SCAN puts rutile above anatase, and hcp Co above bcc.", "Without a U, r²SCAN can turn an insulating oxide or halide with moments into a metal.", "r²SCAN can give a metal moments that are too large, or that the real one lacks, and can choose the wrong order."], "caution": "Some of these results are doubtful; see the notes after them.", "values": {"formation_energy_eV_per_atom": -1.815, "energy_above_hull_meV_per_atom": 11, "cohesive_energy_eV_per_atom": 5.35, "band_gap_eV": 0.0, "states_at_fermi_level_per_eV_per_atom": 0.31, "unenhanced_sommerfeld_coefficient_mJ_per_K2_per_mol_of_atoms": 0.73, "density_g_per_cm3": 8.94, "volume_Å3_per_atom": 14.03, "magnetic_order": "antiferromagnetic", "kind_of_order_is_decided_in_this_method": false, "net_moment_μB_per_formula_unit": 0.0, "formation_energy_with_spin_orbit_eV_per_atom": -1.834, "band_gap_with_spin_orbit_eV": 0.0, "states_at_fermi_level_with_spin_orbit_per_eV_per_atom": 0.3, "dimensions_of_bonding": 3, "is_polar": false, "nearest_neighbours_Å": {"Ir–O": 2.01, "Ba–O": 2.63}, "neighbours": {"Ba1": "12 O at 2.63 to 3.31 Å [BaO₁₂ anticuboctahedron]", "Ba2": "12 O at 2.73 to 3.18 Å [BaO₁₂ cuboctahedron]", "Ba3": "11 O at 2.72 to 3.09 Å [1 more O at 3.49 Å]", "Ir1 and Ir2": "6 O at 2.03 to 2.04 Å and 2 Ir at 2.53 to 2.54 Å [IrO₆ octahedron, angles 82 to 98°]", "Ir3 and Ir4": "6 O at 2.01 to 2.07 Å and 1 Ir at 2.53 to 2.54 Å [IrO₆ octahedron, angles 83 to 96°]", "O1, O3, O5 and O6": "2 Ir at 2.01 to 2.05 Å (77 to 78° apart) and 4 Ba at 2.72 to 3.18 Å", "O2": "2 Ir at 2.02 and 2.07 Å (159° apart) and 3 Ba (1 at 2.63 and 2 at 2.90 Å)", "O4": "2 Ir at 2.01 and 2.02 Å (164° apart) and 4 Ba at 2.73 to 3.31 Å"}, "shortest_distances_of_other_pairs_Å": {"Ba–Ir": 3.46, "Ba–Ba": 3.86}, "lowest_mixture_of_other_formulas": [{"formula": "Ba6Ir5O16", "space_group": "Cmce", "share_of_atoms": 0.9, "formation_energy_eV_per_atom": -1.919, "structure_is_by_analogy": true}, {"formula": "IrO2", "space_group": "P4_2/mnm", "share_of_atoms": 0.1, "formation_energy_eV_per_atom": -0.949, "structure_is_from": "the Materials Project"}], "energy_above_that_mixture_meV_per_atom": 7}, "measured": ["Measured at an unlisted temperature: a = 10.005 Å, b = 5.754 Å, c = 15.184 Å and β = 103.27° (Journal of the American Chemical Society 131, 7461, 2009; COD 4124001). The relaxed volume is 1.1% smaller. In the measured cell, the relaxed fractional coordinates put every atom within 0.23 Å of its measured place. One Ir atom's 6 nearest O in the measured crystal lie at a mean of 2.16 Å, and in the relaxed one the same atoms lie at a mean of 2.03 Å. One Ir atom's 2 nearest Ir in the measured crystal lie at a mean of 2.64 Å, and in the relaxed one the same atoms lie at a mean of 2.54 Å. Either the calculation or the measurement may be at fault, since published coordinates are often much less sure than the cell.", "The measured net moment is 0.03 μB per formula unit, a weak ferromagnet's, saturated only at 20 T, at 5 K (quoted by Cao et al., arXiv:cond-mat/0311398, 2003).", "The measured Curie temperature is 175 K, for the onset of weak ferromagnetism, from magnetisation and resistivity, on a single crystal (Cao et al., arXiv:cond-mat/0311398, 2003).", "A measured moment includes the orbital part, which a calculation without spin–orbit coupling leaves out.", "Measured on BaIrO3 (3C): Sommerfeld coefficient 1.37 mJ/(K²·mol of atoms) (low-temperature specific heat).", "Measured on BaIrO3 (9R, C2/m): density 8.84 g/cm³ (crystallographic density).", "Measured on BaIrO3 (5H, C2/m): density 9.08 g/cm³ (crystallographic density).", "Measured: net moment 0.006 μB/atom (a weak ferromagnet's, saturated only at 20 T, at 5 K).", "Measured on BaIrO3 (9R, C2/m): optical gap 0.15 eV (single crystal, approximate, gap opening below the 180 K magnetic transition).", "Measured on BaIrO3 (Pm-3m): volume 13.79 Å³/atom (diffraction)."], "structure": {"cell": {"a": 10.096, "b": 5.751, "c": 14.898, "beta": 103.36}, "sites": [["Ba", "4i", 0.1342, 0, 0.4265], ["Ba", "4i", 0.2709, 0, 0.7482], ["Ba", "4i", 0.3523, 0, 0.0763], ["Ir", "2a", 0, 0, 0], ["Ir", "2d", 0, 0.5, 0.5], ["Ir", "4i", 0.036, 0, 0.1742], ["Ir", "4i", 0.422, 0, 0.3257], ["O", "4i", 0.1428, 0, 0.9242], ["O", "4i", 0.2139, 0, 0.2705], ["O", "4i", 0.3856, 0, 0.5962], ["O", "8j", 0.0476, 0.2512, 0.762], ["O", "8j", 0.1024, 0.2313, 0.0938], ["O", "8j", 0.1141, 0.2602, 0.5837]], "relaxed_in": "r²SCAN", "before_relaxation": {"source": "a measured one from the Crystallography Open Database", "space_group": "C2/m", "cell": {"a": 10.005, "b": 5.754, "c": 15.184, "beta": 103.27}, "sites": [["Ba", "4i", 0.1311, 0, 0.4267], ["Ba", "4i", 0.2757, 0, 0.7491], ["Ba", "4i", 0.3479, 0, 0.0761], ["Ir", "2a", 0, 0, 0], ["Ir", "2d", 0, 0.5, 0.5], ["Ir", "4i", 0.0342, 0, 0.1779], ["Ir", "4i", 0.4137, 0, 0.3234], ["O", "4i", 0.162, 0, 0.924], ["O", "4i", 0.199, 0, 0.271], ["O", "4i", 0.379, 0, 0.599], ["O", "8j", 0.051, 0.236, 0.7608], ["O", "8j", 0.114, 0.24, 0.0962], ["O", "8j", 0.123, 0.228, 0.579]]}}, "notes_on_the_results": {"notes": ["DFT reaches this structure both by itself and after a learned potential has taken the relaxation's first steps. No distortion of lower symmetry was looked for, except any that an order of spins or orbitals brings, so the crystal may be unstable against one.", "The values with spin–orbit coupling rest on a further run, with no atom moved and the spins started along c. All the others leave it out. In our tests on six compounds, our DFT code and VASP differed by 0.01 eV per atom on average in the coupling's effect on the formation energy. The states vary steeply with energy near the Fermi level, so their average can be far from the density at that level itself.", "The spins' common axis was held where it started, and another may be lower in energy.", "With spin–orbit coupling, Ir's spin density can point many ways within each atom, and r²SCAN has no unique form for that. The run with it takes the locally collinear form, which follows the spin's direction at each point. The gap and Ir's spin can depend strongly on that choice, and on the code. The projected form, which is our DFT code's default and takes only the spin along one axis, tends to give narrower gaps, and the multicollinear form wider ones. None is known to be the most accurate. We haven't tested this form's energies or densities of states against another code.", "Through its 12 O, Ba1 shares faces with 7 Ba and 7 Ir, and corners with 8 Ba and 3 Ir. Through its 12 O, Ba2 shares faces with 8 Ba and 6 Ir, and corners with 6 Ba and 6 Ir. Through its 11 O, Ba3 shares faces with 7 Ba and 5 Ir, edges with 2 Ir, and corners with 8 Ba and 3 Ir. Through their 6 O, Ir1 and Ir2 each share faces with 6 Ba and 2 Ir, and corners with 6 Ba. Through their 6 O, Ir3 and Ir4 each share faces with 6 Ba and 1 Ir, an edge with 1 Ba, and corners with 3 Ba and 3 Ir (Ir–O–Ir 159 to 164°).", "The crystal lies 11 meV per atom above another structure of this formula, one from our own calculations in space group Pnma. That structure has a formation energy of −1.826 eV per atom and 14.8 Å³ per atom, and is listed with 20 atoms in its primitive cell. On its own mesh of k-points, that structure's gap is zero in r²SCAN.", "The relaxed crystal is itself among the listed phases, one from the Materials Project, and the Materials Project or the COD lists a sample in its space group.", "The magnetic order is undecided, since the lowest states are too close to rank with confidence."]}, "run_times": {"relaxation_and_ground_state": ["The learned potential PET-MAD, first guess at the structure, which DFT may not use (30 atoms): 12 s on 4 vCPUs (AMD EPYC).", "Our DFT code, r²SCAN single point, 19 runs: from 20 s (30 atoms, 24 k-points, spin-polarised) to 5.1 min (30 atoms, 72 k-points, spin-polarised, light settings) on 4 vCPUs, summing to 23 min.", "Our DFT code, r²SCAN single point, 8 runs (spin-polarised): from 13 s (30 atoms, 72 k-points, light settings) to 2.1 min (30 atoms, 240 k-points) on 16 vCPUs (AMD EPYC), summing to 7.2 min.", "Our DFT code, r²SCAN single point, 3 runs (spin-polarised): from 4 s (60 atoms, 36 k-points, light settings) to 4 s (30 atoms, 240 k-points) on one H100 GPU, summing to 11 s.", "Our DFT code, r²SCAN relaxation, 3 runs (spin-polarised): from 72 s (30 atoms, 98 k-points, 6 steps) to 3.0 min (60 atoms, 48 k-points, 8 steps) on 16 vCPUs, summing to 7.1 min.", "Our DFT code, r²SCAN relaxation (30 atoms, 36 k-points, spin-polarised, 7 steps): 3.5 min on 4 vCPUs (AMD EPYC 7R43).", "Our DFT code, r²SCAN relaxation (60 atoms, 48 k-points, spin-polarised, 6 steps): 6 s on one H100 GPU.", "Our DFT code, r²SCAN single point with band energies (30 atoms, 240 k-points, bands at 164 k-points, spin-polarised): 3.6 min on 16 vCPUs (Intel Xeon).", "Our DFT code, r²SCAN single point (30 atoms, 50 k-points, with the density of states on a finer mesh, spin-polarised): 6.0 min on 16 vCPUs (Intel Xeon).", "Our DFT code, r²SCAN+SOC single point (30 atoms, 50 k-points, with the density of states on a finer mesh): 25 min on 16 vCPUs (Intel Xeon).", "Together these used 15 vCPU-hours and 17 s of an H100."]}}